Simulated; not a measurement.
{"subject": "Diffusion of one Zr adatom on Ir(110)", "series": ["Adatoms on Ir(110), in which the adatom changes", "Zr adatoms on metals' fcc (110) faces, in which the substrate's metal changes"], "substrate": "The cell has Ir₈₄ and one adatom, in 10.83 × 11.49 Å at 90°, and is 23.6 Å high. It was cut from the fcc crystal (a = 3.830 Å in PBEsol), with close-packed rows along x, and its lowest 36 atoms are held. The clean slab was relaxed in each semilocal method, also from one random shake, which found nothing lower by over 0.02 eV. No other reconstruction was tried, whatever the real face does.", "method": {"PBEsol": "Plane-wave PAW in the DFT code, with a cutoff of 420 eV (the middle of a smooth one), 3 × 3 k-points centred on Γ, Gaussian smearing of 0.15 eV extrapolated to zero, and a dipole correction. Sites and saddles were run without spin, unless a test of each found a lower magnetic state. Each site and saddle is converged to 0.03 eV/Å on DFT's own forces, and each saddle's DFT curvature along its path is negative or nearly zero, unless a doubt says otherwise. Forces had an SCF tolerance of 1e-6 eV an atom, which is looser than the default. Each energy had the default, and the program's search for lower electronic states. In a magnetic slab that search keeps the order of the slab's moments.", "r²SCAN+rVV10": "Converged in the same way at its own lattice constant (+0.1%), with a cutoff of 570 eV. Its points began at PBEsol's, and it had no search of its own for other sites or paths.", "RPBE": "Converged in the same way at its own lattice constant (+1.5%), with a cutoff of 420 eV. Its points began at PBEsol's, and it had no search of its own for other sites or paths.", "search": "The learned potential PET-MAD-S v1.6.0, corrected to this case's 23 PBEsol points, proposed the structures. From 9 unlike places it found 1 site and traced 2 paths between sites, and 2 exchanges with one surface atom, of which DFT followed the lowest if it came within about 0.6 eV of the hops. Every energy here is DFT's, but which sites a saddle joins, and the stability of each point in other directions, rest on that corrected potential.", "left_out": "The energies have no zero-point or thermal part, and no spin–orbit coupling. The cell is neutral, and the surface has no defects but those named."}, "known_errors": ["Against 87 measured barriers on flat faces, mostly of metals, r²SCAN+rVV10's median error is 26% (0.08 eV), more often too high than too low, which misses our mark of 20%. Between cases that share an adatom or a substrate and differ by over 0.1 eV, it has the right order in 169 of 186 pairs, with a mean error of 47% of the mean difference. The measurements have errors too, and those of different laboratories sometimes differ severalfold. On the 67 that all three have, the median errors are 25% in r²SCAN+rVV10, 26% in PBEsol and 19% in RPBE.", "Against 26 measured adsorption energies of metal atoms, nearly all on metals, r²SCAN+rVV10's median error is 26% (0.53 eV; always guessing the measured median gives 15%), and it binds too strongly in 21. That misses our mark of 10%.", "A harder search from other starts, begun on another potential, was made for 24 random cases of this sort. It changed none of 31 barriers by over 0.03 eV, and 2 more had a value in only one of the searches. Rearranged structures are only met by chance, and it met one over 0.1 eV below the usual search's lowest in 1 of those cases. In one its lowest site was 1.6 eV (20%) higher.", "In 15 random cases on flat metals, two more layers with a finer k-mesh and more vacuum changed barriers by a mean of 0.01 eV (2% of their mean size) and at most 0.03 eV, and adsorption energies by a mean of 0.04 eV (1% or less of their mean size) and at most 0.14 eV. In 1 case the larger cell gave no barrier. In one more the two cells' lowest sites were unlike structures, 2.8 eV apart.", "In 11 random cases on flat metals, a wider cell changed barriers by a mean of 0.01 eV (3% of their mean size) and at most 0.07 eV, and adsorption energies by a mean of 0.04 eV (1% of their mean size) and at most 0.11 eV. In one more the two cells' lowest sites were unlike structures, 1.1 eV apart."], "meanings": "An adsorption energy is from the clean slab and the free atom, and is negative where the atom binds. A barrier for hopping is the highest saddle on the lowest route that was found from the adatom's lowest site to a copy of it, less that site's energy. A structure counts as rearranged, and not as a site, if an atom of the slab has left its place, or if the adatom lies over 2 Å below where it would touch the slab from above (by covalent radii). In an exchange the adatom takes a surface atom's place, and that atom becomes the adatom. Its barrier also counts from the lowest site.", "doubts": ["Some of these results are doubtful; see the notes after them."], "energies_eV": {"barrier for hopping, in the easiest direction": {"PBEsol": 0.533, "r²SCAN+rVV10": 0.534, "RPBE": 0.496}, "barrier for hopping, in any other direction": {"PBEsol": 1.772, "r²SCAN+rVV10": 1.751, "RPBE": 1.553}, "barrier for exchange with a surface atom": {"PBEsol": 0.98, "r²SCAN+rVV10": 0.94, "RPBE": 0.864}, "adsorption energy": {"PBEsol": -9.219, "r²SCAN+rVV10": -8.567, "RPBE": -7.862}}, "agreement_between_methods": ["The barrier for hopping spans 0.038 eV among these 3 methods, or 7% of their mean size.", "The adsorption energy spans 1.357 eV among these 3 methods, or 16% of their mean size.", "Of the easiest hop and exchange, the easiest hop is lower in PBEsol, r²SCAN+rVV10 and RPBE.", "They agree on the sign of each energy that more than one of them gives."], "rates_per_second": {"about": "At 25, 100, 250 and 400 °C, for crossing one copy of that saddle from the site that its barrier counts from, by transition-state theory with no tunnelling or recrossing. Every method takes PBEsol's prefactors, which treat the adatom alone, on a held slab, as a quantum harmonic oscillator. The prefactors haven't been checked against measurements, and an error of 0.1 eV in a barrier changes a rate 49-fold at 25 °C and 5.6-fold at 400 °C.", "hopping, in the easiest direction": {"prefactor": "1.9e12, 1.9e12, 1.9e12, 1.9e12 (from vibrations of 2.4, 3.8 and 6.6 THz at the site, and 5.3 and 6.1 THz across the saddle)", "PBEsol": "1.8e3, 1.2e5, 1.4e7, 1.9e8", "r²SCAN+rVV10": "1.8e3, 1.1e5, 1.3e7, 1.9e8", "RPBE": "7.7e3, 3.7e5, 3.1e7, 3.6e8", "fastest_over_slowest": "4.4, 3.3, 2.3, 1.9"}, "hopping, in any other direction": {"prefactor": "1.9e12, 1.9e12, 1.9e12, 1.9e12 (from vibrations of 2.4, 3.8 and 6.6 THz at the site, and 4.2 and 7.5 THz across the saddle)", "PBEsol": "2.1e-18, 2.2e-12, 1.6e-5, 1.0e-1", "r²SCAN+rVV10": "4.8e-18, 4.3e-12, 2.6e-5, 1.5e-1", "RPBE": "1.1e-14, 2.0e-9, 2.1e-3, 4.6e0", "fastest_over_slowest": "5.0e3, 9.1e2, 1.3e2, 44"}, "exchange with a surface atom": {"prefactor": "1.9e12, 1.9e12, 1.9e12, 1.9e12 (assumed to be that for hopping in the easiest direction, so these rates may be tenfold off or more)", "PBEsol": "5.1e-5, 1.1e-1, 6.8e2, 8.6e4", "r²SCAN+rVV10": "2.4e-4, 3.8e-1, 1.6e3, 1.7e5", "RPBE": "4.6e-3, 4.0e0, 8.9e3, 6.4e5", "fastest_over_slowest": "91, 37, 13, 7.4"}}, "routes_in_PBEsol": {"barrier for hopping, in the easiest direction": "The route runs along the close-packed rows. On the corrected potential the route has 1 move, of 2.7 Å, and advances by (-2.7, 0.0) Å.", "barrier for hopping, in any other direction": "The route runs across the close-packed rows. On the corrected potential the route has 1 move, of 3.8 Å, and advances by (0.0, 3.8) Å.", "barrier for exchange with a surface atom": "On the corrected potential the Ir atom that is pushed out ends 4.8 Å from where the adatom was, across the close-packed rows."}, "sites_and_saddles_in_PBEsol": {"lowest site": {"place": "a hollow of the trough", "nearest_neighbours_A": "1 Ir at 2.59, 4 Ir at 2.71", "height_over_the_clean_slab's_outermost_atom_A": 1.4, "most_displaced_atom_of_the_slab": "Ir, by 0.05 Å", "adatom's_Bader_charge_e": 1.44, "adatom's_Hirshfeld_moment_muB": 0.0, "change_in_the_work_function_eV": -0.72, "atoms_around_the_adatom_A": "Zr 0.00 0.00 0.00; Ir 0.00 0.00 -2.59; Ir -1.36 1.91 -1.35; Ir -1.36 -1.91 -1.35; Ir 1.37 1.91 -1.35; Ir 1.37 -1.91 -1.35; Ir -2.71 0.00 -2.56; Ir 2.72 0.00 -2.56"}, "saddle of the hop in the easiest direction": {"energy_over_the_lowest_site_eV": 0.533, "place": "a long bridge, in the trough", "nearest_neighbours_A": "2 Ir at 2.45, 2 Ir at 2.86", "height_over_the_clean_slab's_outermost_atom_A": 1.38, "most_displaced_atom_of_the_slab": "Ir, by 0.12 Å", "adatom's_Bader_charge_e": 1.43, "adatom's_Hirshfeld_moment_muB": 0.0, "change_in_the_work_function_eV": -0.78, "adatom's_rough_share_of_the_motion_along_the_path": 0.97, "atoms_around_the_adatom_A": "Zr 0.00 0.00 0.00; Ir 0.00 2.03 -1.37; Ir 0.00 -2.04 -1.37; Ir -1.36 0.00 -2.51; Ir 1.37 0.00 -2.51; Ir -2.72 1.93 -1.34; Ir -2.72 -1.93 -1.34; Ir 2.72 1.93 -1.34; Ir 2.72 -1.93 -1.34"}, "saddle of the hop in another direction": {"energy_over_the_lowest_site_eV": 1.772, "place": "a short bridge, on a row", "nearest_neighbours_A": "2 Ir at 2.37", "height_over_the_clean_slab's_outermost_atom_A": 1.92, "most_displaced_atom_of_the_slab": "Ir, by 0.12 Å", "adatom's_Bader_charge_e": 1.23, "adatom's_Hirshfeld_moment_muB": 0.0, "change_in_the_work_function_eV": -1.06, "adatom's_rough_share_of_the_motion_along_the_path": 0.99, "atoms_around_the_adatom_A": "Zr 0.00 0.00 0.00; Ir -1.46 -0.02 -1.86; Ir 1.46 -0.02 -1.86; Ir 0.00 1.89 -3.08; Ir 0.00 -1.92 -3.08; Ir 1.35 3.82 -1.90; Ir -1.35 3.82 -1.90; Ir -4.07 -0.02 -1.92; Ir 4.07 -0.02 -1.92; Ir 1.35 -3.85 -1.90; Ir -1.35 -3.85 -1.90"}, "saddle of the exchange": {"energy_over_the_lowest_site_eV": 0.98, "nearest_neighbours_A": "1 Ir at 2.47, 1 Ir at 2.60, 2 Ir at 2.67", "height_over_the_clean_slab's_outermost_atom_A": 1.06, "most_displaced_atom_of_the_slab": "Ir, by 1.04 Å, with its neighbours 1 Zr at 2.47, 2 Ir at 2.53 Å", "adatom's_Bader_charge_e": 1.49, "adatom's_Hirshfeld_moment_muB": 0.0, "change_in_the_work_function_eV": -0.4, "adatom's_rough_share_of_the_motion_along_the_path": 0.17, "atoms_around_the_adatom_A": "Zr 0.00 0.00 0.00; Ir -0.02 -2.41 -0.52; Ir -0.01 2.38 -1.04; Ir 1.36 0.39 -2.26; Ir -1.38 0.39 -2.26; Ir 2.58 -1.55 -1.00; Ir -2.59 -1.55 -1.00; Ir 2.70 2.31 -1.03; Ir -2.72 2.31 -1.03; Ir -0.01 -1.52 -3.64"}, "end of the exchange": {"nearest_neighbours_A": "1 Ir at 2.69, 1 Ir at 2.72, 2 Ir at 2.77, 2 Ir at 2.81, 1 Ir at 2.88, 1 Ir at 2.91", "height_over_the_clean_slab's_outermost_atom_A": 0.34, "most_displaced_atom_of_the_slab": "Ir, by 2.82 Å, with its neighbours 3 Ir at 2.55, 1 Zr at 2.69, 1 Ir at 2.74 Å", "place": "in the place of the atom that it pushed out", "adatom's_Bader_charge_e": 1.66, "adatom's_Hirshfeld_moment_muB": 0.0, "change_in_the_work_function_eV": -0.25, "atoms_around_the_adatom_A": "Zr 0.00 0.00 0.00; Ir 1.67 -1.88 0.96; Ir -1.31 -1.84 -1.52; Ir -2.75 0.05 -0.35; Ir -1.29 1.93 -1.51; Ir 1.43 1.91 -1.48; Ir 1.42 -1.84 -1.58; Ir 2.86 0.00 -0.29; Ir 0.07 0.04 -2.91; Ir 0.07 -3.72 -0.29; Ir 0.07 3.85 -0.35; Ir -2.63 0.05 -2.95; Ir 2.78 0.05 -2.95"}}, "clean_surface": {"work_function_eV": {"PBEsol": 5.07, "r²SCAN+rVV10": 5.05, "RPBE": 4.83}, "top_layer's_d_band_centre_from_the_Fermi_level_eV": {"PBEsol": {"Ir": -2.09}}, "largest_Hirshfeld_moment_of_an_atom_muB": {"PBEsol": 0.0, "r²SCAN+rVV10": 0.41, "RPBE": 0.0}}, "free_atom": {"moment_muB": {"PBEsol": 4.0, "r²SCAN+rVV10": 4.0, "RPBE": 2.0}, "note": "Each is that method's lowest state, while the real atom has 2 unpaired electrons (by ASE's table)."}, "notes_on_the_results": {"doubts": ["For the lowest site, saddle of the hop in the easiest direction, saddle of the hop in another direction, saddle of the exchange and clean slab, the program warned in r²SCAN+rVV10 that it couldn't confirm the electronic state as the lowest.", "The clean slab is magnetic in r²SCAN+rVV10 (up to 0.41 μB on an atom), but not in PBEsol and RPBE. That magnetism may be an error of the functional, which its values then carry."]}, "run_times": ["r²SCAN+rVV10 relaxation of a bulk metal in the DFT code (1 atoms): 12 s on 8 vCPUs (AMD EPYC).", "r²SCAN+rVV10 relaxation of a clean slab (84 atoms): 2,723 s on 16 vCPUs (AMD EPYC).", "PBEsol relaxation of a bulk metal in the DFT code (1 atoms): 8 s on 8 vCPUs (AMD EPYC).", "PBEsol relaxation of a clean slab, 2 runs (84 atoms): 101 to 340 s each on 16 vCPUs (AMD EPYC).", "search for sites and paths on the learned potential PET-MAD-S v1.6.0 (85 atoms): 139 s on 8 vCPUs (Intel Xeon).", "PBEsol single points that steer the search in the DFT code, 6 runs (85 atoms): 10 to 23 s each on one H100.", "search for sites and paths on the learned potential PET-MAD-S v1.6.0, corrected to the DFT points so far, 3 runs (85 atoms): 134 to 383 s each on 8 vCPUs (AMD EPYC, Intel Xeon).", "PBEsol points that settle a minimum, and its search for lower states, in the DFT code, 2 runs (85 atoms): 42 to 98 s each on one H100.", "PBEsol points that settle a saddle, and its search for lower states, in the DFT code, 3 runs (85 atoms): 40 to 48 s each on one H100.", "PBEsol single point of a clean slab, with the search for lower states, in the DFT code (84 atoms): 331 s on 16 vCPUs (AMD EPYC).", "PBEsol states of a free atom in the DFT code (1 atoms): 100 s on 8 vCPUs (AMD EPYC).", "PBEsol single points for the adatom's vibrations in the DFT code, 3 runs (85 atoms): 20 to 25 s each on one H100.", "r²SCAN+rVV10 single point of a clean slab, with the search for lower states, in the DFT code (84 atoms): 2,561 s on 16 vCPUs (AMD EPYC).", "r²SCAN+rVV10 states of a free atom in the DFT code (1 atoms): 752 s on 8 vCPUs (AMD EPYC).", "r²SCAN+rVV10 points that settle a minimum, and its search for lower states, in the DFT code (85 atoms): 143 s on one H100.", "r²SCAN+rVV10 points that settle a saddle, and its search for lower states, in the DFT code, 3 runs (85 atoms): 130 to 199 s each on one H100.", "RPBE relaxation of a bulk metal in the DFT code (1 atoms): 9 s on 8 vCPUs (AMD EPYC).", "RPBE relaxation of a clean slab, 2 runs (84 atoms): 121 to 388 s each on 16 vCPUs (AMD EPYC).", "RPBE single point of a clean slab, with the search for lower states, in the DFT code (84 atoms): 353 s on 16 vCPUs (AMD EPYC).", "RPBE states of a free atom in the DFT code (1 atoms): 22 s on 8 vCPUs (AMD EPYC).", "RPBE points that settle a minimum, and its search for lower states, in the DFT code (85 atoms): 38 s on one H100.", "RPBE points that settle a saddle, and its search for lower states, in the DFT code, 3 runs (85 atoms): 38 to 62 s each on one H100."]}